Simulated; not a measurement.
{"formula": "MgPd4Ga2Al", "space_group": "R-3m", "property": "relaxed structure and formation energy", "method": {"name": "r²SCAN", "program": "dft", "known_error": "On alloys and other crystals with few anions or none in our tests, it missed measured formation enthalpies by 0.05 eV per atom and volumes by 1.5% on average. Its competing phases and elements may have used any of our builds. Put on one zero, their energies agreed within 0.13 meV per atom in nine of ten, but about one magnetic run in fifty ended in another state."}, "notes": ["A learned potential took the relaxation's first steps, and DFT finished it. No distortion of lower symmetry was looked for, except any that an order of spins or orbitals brings, so the crystal may be unstable against one.", "The hull is built from a list of measured and predicted phases of these elements, in the same method. Most of those were relaxed by a learned potential and then loosely by DFT, which in a few left the potential's cell as it was.", "In our tests the cohesive energies of 22 transition metals missed by 0.4 eV per atom on average, and a compound carries its elements' errors in proportion.", "The states at the Fermi level are averaged over about 0.1 eV.", "A label such as Pd1 counts that element's sites, in the structure's order.", "Our list of phases has no other structure of this formula, so none was compared."], "values": {"formation_energy_eV_per_atom": -0.731, "energy_above_hull_meV_per_atom": 19, "cohesive_energy_eV_per_atom": 4.15, "band_gap_eV": 0.0, "states_at_fermi_level_per_eV_per_atom": 0.3, "unenhanced_sommerfeld_coefficient_mJ_per_K2_per_mol_of_atoms": 0.71, "density_g_per_cm3": 8.73, "volume_Å3_per_atom": 14.66, "magnetic_order": "none", "dimensions_of_bonding": 3, "is_polar": false, "nearest_neighbours_Å": {"Pd–Al": 2.54, "Pd–Ga": 2.61, "Mg–Pd": 2.72}, "neighbours": {"Mg": "8 Pd (6 at 2.72 and 2 at 2.77 Å) and 6 Ga at 3.05 Å", "Pd1": "3 Al at 2.64 Å, 4 Ga (1 at 2.65 and 3 at 2.73 Å), 1 Mg at 2.77 Å and 6 Pd (3 at 2.98 and 3 at 3.06 Å)", "Pd2": "1 Al at 2.54 Å, 4 Ga (3 at 2.61 and 1 at 2.75 Å), 3 Mg at 2.72 Å and 3 Pd at 3.06 Å", "Ga": "8 Pd at 2.61 to 2.75 Å and 3 Mg at 3.05 Å", "Al": "8 Pd (2 at 2.54 and 6 at 2.64 Å) [cube]"}, "shortest_distances_of_other_pairs_Å": {"Ga–Al": 3.12}, "lowest_mixture_of_other_formulas": [{"formula": "MgPd2Ga", "space_group": "Fm-3m", "share_of_atoms": 0.5, "formation_energy_eV_per_atom": -0.71, "structure_is_from": "the Materials Project"}, {"formula": "PdAl", "space_group": "P2_13", "share_of_atoms": 0.25, "formation_energy_eV_per_atom": -0.926, "structure_is_from": "the Materials Project"}, {"formula": "PdGa", "space_group": "P2_13", "share_of_atoms": 0.25, "formation_energy_eV_per_atom": -0.656, "structure_is_from": "the Materials Project"}], "energy_above_that_mixture_meV_per_atom": 19}, "structure": {"cell": {"a": 4.354, "c": 21.422}, "sites": [["Mg", "3a", 0, 0, 0], ["Pd", "6c", 0, 0, 0.1293], ["Pd", "6c", 0, 0, 0.3814], ["Ga", "6c", 0, 0, 0.2531], ["Al", "3b", 0, 0, 0.5]], "relaxed_in": "r²SCAN", "before_relaxation": {"source": "a calculated one from the Alexandria database", "space_group": "R-3m", "cell": {"a": 4.402, "c": 21.541}, "sites": [["Mg", "3a", 0, 0, 0], ["Pd", "6c", 0, 0, 0.1298], ["Pd", "6c", 0, 0, 0.3808], ["Ga", "6c", 0, 0, 0.2539], ["Al", "3b", 0, 0, 0.5]]}}, "notes_on_the_results": {"notes": ["The formation energy is relative to hcp Mg, fcc Pd (ferromagnetic in r²SCAN, unlike the real metal; the moments lower that metal by about 10 meV per Pd atom), α-Ga and fcc Al.", "No lower state came from starting with parallel spins."]}, "run_times": {"relaxation_and_ground_state": ["The learned potential PET-MAD, first guess at the structure, which DFT may not use (8 atoms): 14 s on 4 vCPUs (AMD EPYC).", "r²SCAN single point, 5 runs (8 atoms): from 8 s (256 k-points, light settings) to 15 s (864 k-points) on 4 vCPUs (AMD EPYC), summing to 55 s.", "r²SCAN relaxation (8 atoms, 392 k-points, 6 steps): 7 s on 16 vCPUs (AMD EPYC).", "r²SCAN single point with band energies (8 atoms, 400 k-points, bands at 180 k-points): 22 s on 4 vCPUs (AMD EPYC).", "Together these used 7.9 vCPU-minutes."]}}